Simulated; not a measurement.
{"fragment": "SiH3F", "formula": "SiH3F", "face": "NiSi₂(111)", "about": "Part of a network of reactions for the thermal atomic layer deposition of NiSi2 on itself. The slab was cut from the crystal at rev-vdW-DF2's lattice (a = 5.437 Å), and is 10.9 Å thick, with its lowest 50% of atoms held and Si outermost. In rev-vdW-DF2 it had the lowest surface energy of 18 endings of 9 low-index faces that aren't polar, each in its smallest cell, at chemical potentials midway between those of the film's equilibria with its two neighbouring solids. In rev-vdW-DF2's tests of this slab with Cl, CO and an adatom, a finer k-mesh than the energies' moved an energy of adsorption by up to 0.02 eV (2.5%), a wider cell (where the site was the same) by 0.009 eV (1.1%), and more held layers by 0.01 eV (1.2%), where the percentages are of those energies' mean size.", "method": "Plane-wave PAW DFT. rev-vdW-DF2 made the structures and vibrations, from starts that learned potentials proposed, and r²SCAN+rVV10, optB88-vdW and RPBE are single points on those structures. optB88-vdW is close kin to rev-vdW-DF2, so their agreement shows little, and RPBE has no dispersion, so it binds large fragments too weakly. A star marks what is adsorbed. Each fragment is alone in its cell on a clean face, where a film that grows is crowded and rough. Energies are electronic, with no zero-point energy unless they say so. The slab is Ni36Si72, with its lowest 54 atoms held, in a cell of 1.15 nm² by 30 Å, with a dipole correction. Its k-mesh is 2×2 shifted for structures and 3×3 shifted for energies, which are extrapolated from a Gaussian smearing of 0.2 eV. Each energy had a search for lower electronic states. rev-vdW-DF2's also tested for a magnet, and the other methods have spin only where it found one. Free molecules and solids were relaxed in rev-vdW-DF2 too, in cells and meshes of their own, and each method has one cutoff for them and the slab. Atoms count as bonded within 1.22 times the sum of their covalent radii plus 0.1 Å, and hollows of different stacking aren't told apart. Wavenumbers are with the slab held still, so by the reduced mass the stretch of a bond to one of its atoms is too low, by up to about half where that atom is much the lighter.", "search": "The learned potential PET-MAD relaxed 40 starts, which were made by bringing the free molecule down onto the face, so a form that lies behind a barrier isn't among them. It then tried 16 changes to the lowest. Another learned potential relaxed 96 more starts. DFT relaxed 5 of the proposed structures.", "known_errors": ["Against 9 binding energies of H, O and small molecules on Ru, Rh and Ir, derived from measurements, the mean absolute error was 0.33 eV (29% of the mean size) in rev-vdW-DF2, 0.49 (43%) in r²SCAN+rVV10, 0.33 (29%) in optB88-vdW and 0.29 (25%) in RPBE. In rev-vdW-DF2, all of them were too strong. RPBE's error is mostly that of NH₃ and two alkanes, which it binds too weakly or not at all. In rev-vdW-DF2, 7 differences between them of over 0.2 eV (0.61 on average) were 25% off, and 100% had the right sign. So rev-vdW-DF2 missed our pass mark (0.2 eV and 25%, with differences under 50% off and 85% right in sign). Trends between faces are barely tested. No measured case had a halogen, a precursor or a large ligand, or was on Mo or a compound.", "A random 75 early fragments were searched again, about three times as hard and from another seed. In rev-vdW-DF2 that found a state over 0.1 eV lower (3% of a mean formation energy) in 6 of them, by at most 0.8 eV. The larger ones among them had had about 50 to 65 starts on PET-MAD, where later ones have 112."], "adsorption_energy_eV": {"reaction": "SiH3F(g) → SiH3F*", "rev-vdW-DF2": -0.25, "r²SCAN+rVV10": -0.25, "optB88-vdW": -0.29, "RPBE": 0.1, "range": "0.39 eV, 175% of their mean size (0.04 eV without RPBE)", "signs": "differ, but only by RPBE's"}, "formation_energy_eV": {"reaction": "HF(g) + SiH4(g) → SiH3F* + H2(g)", "rev-vdW-DF2": -1.35, "r²SCAN+rVV10": -1.41, "optB88-vdW": -1.46, "RPBE": -0.88, "range": "0.58 eV, 45% of their mean size (0.11 eV without RPBE)", "signs": "agree"}, "desorption": {"about": "Whole, by detailed balance with an ideal gas, assuming that every collision sticks with no barrier, on 15 sites a nm². It may react sooner. The adsorbate's atoms vibrate harmonically on a rigid slab, with imaginary modes and those under 50 cm⁻¹ raised to that, which understates the entropy of what is loosely bound.", "°C": [200, 300, 400], "rev-vdW-DF2_zero_point_change_on_adsorbing_eV": 0.02, "free_energy_of_adsorption_at_10_Pa_eV": {"rev-vdW-DF2": [0.81, 1.02, 1.22], "r²SCAN+rVV10": [0.8, 1.01, 1.21], "optB88-vdW": [0.76, 0.97, 1.17]}, "log10_rate_constant_per_s": {"rev-vdW-DF2": [12.7, 12.9, 13.1], "r²SCAN+rVV10": [12.6, 12.9, 13.1], "optB88-vdW": [12.2, 12.5, 12.8], "range": [0.5, 0.4, 0.3]}, "unbound_at_this_structure_or_too_weakly_bound_for_a_rate_in": ["RPBE"]}, "in_rev-vdW-DF2": {"bonded": "no bond to the slab", "bonds_to_the_slab_Å": "none, and the nearest contact is 3.34 Å", "own_bonds_Å": {"F1–Si2": 1.61, "Si2–H3": 1.49, "Si2–H4": 1.49, "Si2–H5": 1.49}, "bader_charge_e": -0.04, "bader_charges_e": {"F1": -0.85, "Si2": 2.81, "H3": -0.67, "H4": -0.67, "H5": -0.67}, "work_function_eV": {"clean": 4.74, "with_it": 5.11}, "largest_move_of_a_slab_atom_Å": 0.01, "wavenumbers_cm-1": "23 25 55 95 96 113 714 716 833 908 910 925 2157 2163 2164", "poses_and_their_eV_above_it_on_the_structures_mesh": [["no bond to the slab", 0.0], ["no bond to the slab", 0.02]], "structure_Å": "F1 0.00 0.00 4.80; Si2 0.01 0.01 3.19; H3 0.01 -1.41 2.72; H4 -1.22 0.72 2.73; H5 1.23 0.72 2.73"}, "run_times": ["a search for a fragment's poses with the learned potential PET-MAD (113 atoms): 407 s on 16 vCPUs (Intel Xeon).", "relaxations with a learned potential, and not DFT (113 atoms): 10 s on one shared H100.", "rev-vdW-DF2 relaxation of a slab, 6 runs (108 to 113 atoms): 33 to 282 s each on 16 vCPUs (AMD EPYC, Intel Xeon).", "rev-vdW-DF2 single point on a slab, with a search for lower electronic states, 3 runs (108 to 113 atoms): 26 to 335 s each on 16 vCPUs (AMD EPYC).", "r²SCAN+rVV10 single point on a slab, with a search for lower electronic states, 2 runs (108 to 113 atoms): 154 to 411 s each on 16 vCPUs (AMD EPYC, Intel Xeon).", "optB88-vdW single point on a slab, with a search for lower electronic states, 2 runs (108 to 113 atoms): 47 to 89 s each on 16 vCPUs (AMD EPYC, Intel Xeon).", "RPBE single point on a slab, with a search for lower electronic states, 2 runs (108 to 113 atoms): 34 to 155 s each on 16 vCPUs (AMD EPYC, Intel Xeon).", "rev-vdW-DF2 force constants of an adsorbate by finite differences in the DFT code (113 atoms): 1,623 s on 16 vCPUs (Intel Xeon)."]}